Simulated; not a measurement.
{"material": "amorphous Ge₄₀Te₄₃S₁₇", "nominal_atomic_percent": {"Ge": 40.0, "S": 17.0, "Te": 43.0}, "how_its_cells_were_made": "A learned potential (a NEP) cooled 6 melts of about 100 atoms (starting temperature 1200 K) at 0.7 K/ps, under 0.3 GPa, and another, PET-MAD, annealed them. VASP, in r²SCAN+rVV10 without spin, then relaxed each glass's atoms and volume at 0 K. The melts were cooled under a load, which was chosen to bring six trial glasses near their measured densities. So fast a quench leaves more disorder than a real glass has, and the composition may really crystallise or unmix.", "cell": "Number 3 of 6. One cell's values scatter about the glass's.", "atoms_in_the_cell": {"Ge": 40, "S": 17, "Te": 43}, "structure": {"method": "A learned potential's quench, last relaxed in r²SCAN+rVV10 by our DFT code.", "cubic_cell_side_angstrom": 14.462, "positions_angstrom": {"Ge": [[5.29, 8.35, 9.96], [8.54, 12.99, 11.57], [4.61, 0.32, 5.49], [13.42, 8.11, 10.79], [12.85, 11.7, 13.02], [5.89, 13.08, 3.78], [0.59, 10.33, 13.24], [2.47, 7.03, 7.03], [7.99, 0.42, 5.45], [1.96, 13.19, 5.65], [7.85, 7.26, 3.02], [12.78, 13.78, 11.55], [9.87, 11.65, 0.78], [5.96, 10.55, 4.07], [2.05, 2.95, 5.73], [12.32, 12.98, 6.52], [11.28, 7.69, 2.86], [10.03, 11.12, 4.25], [6.98, 0.87, 9.01], [2.56, 12.7, 1.2], [12.31, 8.76, 6.75], [0.93, 11.87, 9.05], [9.4, 5.56, 9.8], [9.08, 10.44, 11.64], [14.33, 5.24, 8.74], [0.02, 6.12, 2.13], [2.97, 4.53, 0.73], [6.43, 2.18, 1.37], [13.1, 6.46, 5.81], [13.58, 3.91, 1.3], [9.13, 2.18, 8.44], [5.78, 5.0, 8.25], [10.55, 9.12, 10.06], [2.52, 5.15, 10.7], [4.15, 10.56, 7.69], [10.28, 2.91, 0.01], [5.06, 2.61, 8.66], [13.62, 11.56, 3.24], [10.28, 1.48, 12.29], [5.3, 3.26, 12.51]], "S": [[6.68, 14.12, 10.92], [5.9, 6.18, 10.22], [11.87, 4.53, 0.01], [2.0, 6.51, 1.11], [8.13, 13.63, 3.6], [11.91, 12.94, 4.19], [2.08, 5.0, 8.21], [12.53, 1.1, 12.84], [11.37, 7.43, 11.41], [9.45, 8.02, 1.62], [10.78, 10.56, 13.25], [5.06, 1.69, 14.03], [11.68, 9.29, 4.41], [3.4, 1.78, 7.39], [14.02, 7.48, 8.71], [6.37, 1.94, 5.28], [13.16, 4.5, 7.02]], "Te": [[2.8, 8.82, 9.23], [10.27, 1.4, 6.2], [13.03, 7.96, 0.98], [8.27, 4.54, 7.44], [10.34, 1.64, 2.33], [0.94, 13.74, 3.0], [0.74, 7.78, 12.6], [10.57, 13.59, 10.0], [7.97, 4.37, 0.4], [5.5, 9.94, 1.57], [8.8, 13.9, 13.99], [0.14, 11.25, 6.39], [3.49, 2.5, 10.78], [2.41, 11.62, 11.87], [5.49, 7.22, 2.08], [14.4, 14.34, 9.57], [5.33, 9.43, 12.35], [1.16, 2.81, 14.44], [1.67, 10.22, 1.14], [9.99, 7.68, 7.95], [8.25, 4.67, 3.26], [6.62, 9.96, 8.41], [5.22, 13.07, 1.17], [4.66, 3.91, 2.74], [3.36, 12.92, 8.43], [1.81, 13.84, 13.4], [4.94, 6.43, 6.29], [12.38, 12.74, 0.97], [3.07, 1.66, 3.41], [13.0, 1.96, 2.9], [4.4, 5.56, 13.29], [7.67, 3.5, 11.62], [3.62, 9.97, 5.18], [0.93, 6.7, 4.51], [11.03, 3.25, 9.87], [12.8, 10.52, 9.99], [11.43, 5.43, 4.1], [7.85, 8.49, 12.88], [7.84, 8.96, 5.04], [14.35, 4.34, 11.13], [7.01, 13.35, 7.31], [10.12, 11.37, 6.94], [0.38, 0.86, 6.23]]}}, "density": {"method": "The volume that VASP's r²SCAN+rVV10 gave after the learned potential's quench.", "known_error": "It was about 4% under the measured density in 32 chalcogenide glasses and films.", "g_per_cm3": 4.91}, "thermal_conductivity": {"method": "Calculated by the harmonic theory of Allen and Feldman, in r²SCAN+rVV10 without spin, by our plane-wave PAW DFT code. That relaxed the cell's atoms again at its volume, to 0.003 eV/Å, and found its force constants by perturbation theory, at 300 eV and Γ. They were interpolated to 4×4×4 wavevectors. The long-ranged forces of the Born charges are left out in this cell, where the filled and empty levels at that k-point, which may be a defect's, lie within 0.5 eV, and the levels there are smeared by 0.05 eV. A mode's diffusivity sums its couplings to the others by the heat flux, and we gave that sum's delta function a Gaussian's standard deviation of 0.39 meV, which is four spacings of the lower half of the modes. The modes have Bose–Einstein statistics, and the structure is frozen at every temperature. Anharmonicity, the long free paths of sound waves, any electrons' heat and a film's interfaces are left out.", "known_error": "It usually reads low, and it failed its check on changes. For about 35 chalcogenide glasses and films at room temperature, it gave a median of about 0.75 of the measured value, and 0.6 to 1.15 for eight in ten. Most bulk selenides read about 0.7, as did Ge₂Sb₂Te₅, the best-measured film, while one laboratory's films and two Te-rich glasses mostly read high. It followed the changes among bulk Ge–Ga–Se glasses, but among like tellurides it did worse than assuming none. Other temperatures are unchecked, and many such glasses soften or crystallise below 600 K.", "at_300_k_w_per_m_k": 0.145, "along_x_y_and_z_at_300_k_w_per_m_k": [0.15, 0.141, 0.144], "by_temperature_w_per_m_k": {"100 K": 0.133, "150 K": 0.14, "200 K": 0.143, "250 K": 0.144, "300 K": 0.145, "400 K": 0.146, "500 K": 0.146, "600 K": 0.146}}, "run_times": ["r²SCAN+rVV10 relaxation, perturbation theory and Allen–Feldman sums in our DFT code (100 atoms): 926 s on 16 vCPUs (AMD EPYC)."]}